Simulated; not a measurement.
{"formula": "Zr2WZn", "space_group": "P4/mmm", "property": "optical response and colour of a metal", "method": {"name": "r²SCAN", "program": "dft", "known_error": "In our tests on 21 metals, its reflectance near 633 nm missed the measured one by 4 percentage points in the median, but by 19 to 28 in copper, TiN and AuAl₂, and in an earlier test by 38 in VN."}, "notes": ["The spectrum is that of independent particles, without local fields or spin–orbit coupling. The free electrons' damping isn't calculated, but taken as 0.1 eV. The transitions between bands are smeared by 0.1 eV, and their lifetimes, which would smooth peaks and dips, are left out.", "A reflectance is a flat surface's at normal incidence, and the colour is that of its mirror reflection in daylight. They and ε are means over polarisations. The film is free-standing and has that mean ε, and the sunlight is AM1.5G. The sphere is far smaller than the wavelength, and a value for a range is a mean over photon energy. The dip is the lowest clear local minimum from 390 to 750 nm, and its place is only rough.", "The lowest plasmon is taken as the first energy at which ε₁ rises through zero with an ε₂ under 2, or under 5 if that zero is sharp. The strongest peak of energy loss can lie far higher. Over 8 eV ε₁ often grazes zero, so the plasmon can be many eV wide, and another zero could have counted. Its energy hasn't been tested against measurement."], "structure": {"cell": {"a": 3.399, "c": 6.492}, "sites": [["Zr", "2g", 0, 0, 0.2423], ["W", "1c", 0.5, 0.5, 0], ["Zn", "1d", 0.5, 0.5, 0.5]], "relaxed_in": "r²SCAN", "starting_structure": "a calculated one from the Alexandria database"}, "values": {"unscreened_plasma_energy_of_free_electrons_eV": 4.78, "least_unscreened_plasma_energy_over_polarisations_eV": 3.9, "polarisation_of_plasmon_and_onset": "across c", "lowest_plasmon_eV": 18.2, "interband_onset_eV": null, "reflectance_percent": {"450 nm": 50, "550 nm": 46, "633 nm": 47, "650 nm": 47}, "permittivity_at_633_nm": {"ε1": 4.4, "ε2": 16}, "dip_in_reflectance": {"wavelength_nm": 520, "reflectance_percent": 46}, "interband_ε2": {"0.5 eV": 66, "0.75 eV": 48, "1 eV": 25, "1.25 eV": 20, "1.5 eV": 16, "2 eV": 16, "3 eV": 21, "5 eV": 12}, "colour_CIELAB": {"L*": 74, "a*": 2, "b*": -3, "C*": 4}, "sunlight_absorbed_by_an_opaque_piece_percent": 44, "daylight_through_a_10_nm_film_percent": 27, "width_of_hyperbolic_range_eV": 0.0, "absorption_of_a_small_sphere_in_water_um2_per_um3": {"400 to 700 nm": 11, "700 to 1350 nm": 6.6}, "mean_interband_ε2_from_800_to_2500_nm": 33}, "ground_state": {"method": "r²SCAN", "program": "dft", "energy_above_hull_meV_per_atom": 131, "magnetic_order": "none"}, "notes_on_the_results": {"notes": ["The free electrons' plasma energy is 4.78 eV (5.2 across c and 3.9 along c). The plasmon is given for light polarised across c, where the crystal conducts best. That polarisation's ε₁ first rises through zero at 1.55 eV, but with an ε₂ of 17 that is too damped to count as a plasmon. The lowest zero that is sharp, or has little loss, is the plasmon at 18.20 eV.", "Up to 8 eV, the mean ε₂ of the transitions between bands has a local peak of 21 at 3.2 eV. For light polarised across c, the ε₂ of the transitions between bands is already over 1 at 0.3 eV, the lowest energy that is looked at, so no onset is given. A clear window, in which it stays under 1 just above the plasmon, is looked for only where the plasmon lies under 5 eV.", "The absorption of a small sphere of it in water has no strong, clear peak between 0.5 and 5 eV, but rises to 44 μm² per μm³ by 5 eV. The sphere's plasmon needs ε₁ near −3.5 and a small ε₂.", "From 4.12 eV to 4.54 eV, ε₁ is negative for one polarisation and positive for another, and that is the widest of several such stretches. But to count as hyperbolic it has to be larger in size than ε₂ in both, and no such range is 0.05 eV wide. Within that stretch it comes nearest at 4.32 eV, where ε is 1.1 + 12i across c and −4.1 + 16i along c."]}, "run_times": {"this_property": ["r²SCAN single point with independent-particle optics (4 atoms, 810 k-points, 405-point k-mesh for the optics, 64 bands, k·p interpolation between the k-points): 51 s on 4 vCPUs (Intel Xeon)."]}}